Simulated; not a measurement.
{"material": "amorphous Si₂₂Ge₁₉As₇Se₅₂", "nominal_atomic_percent": {"As": 7.0, "Ge": 19.0, "Se": 52.0, "Si": 22.0}, "how_its_cells_were_made": "A learned potential (a NEP) cooled 6 melts of about 100 atoms (starting temperature 1200 K) at 0.7 K/ps, under 0.3 GPa, and another, PET-MAD, annealed them. VASP, in r²SCAN+rVV10 without spin, then relaxed each glass's atoms and volume at 0 K. The melts were cooled under a load, which was chosen to bring six trial glasses near their measured densities. So fast a quench leaves more disorder than a real glass has, and the composition may really crystallise or unmix.", "cell": "Number 2 of 6. One cell's values scatter about the glass's.", "atoms_in_the_cell": {"As": 8, "Ge": 19, "Se": 53, "Si": 22}, "structure": {"method": "A learned potential's quench, last relaxed in r²SCAN+rVV10 by our DFT code.", "cubic_cell_side_angstrom": 14.197, "positions_angstrom": {"As": [[11.91, 9.45, 6.53], [4.36, 3.92, 9.81], [4.36, 3.13, 12.15], [9.15, 11.16, 0.28], [11.21, 12.59, 8.48], [11.83, 0.5, 7.29], [12.01, 8.94, 2.82], [6.85, 10.59, 7.46]], "Ge": [[5.5, 9.55, 5.63], [8.34, 5.0, 2.61], [7.21, 8.69, 9.1], [9.81, 13.43, 6.49], [13.95, 2.72, 12.75], [12.46, 12.35, 0.06], [12.15, 0.64, 0.34], [7.98, 1.71, 13.08], [11.33, 10.24, 0.86], [10.45, 4.18, 1.44], [6.38, 3.71, 13.88], [10.9, 1.89, 2.03], [7.39, 9.32, 0.07], [2.03, 3.86, 12.81], [5.74, 5.07, 1.93], [3.81, 6.77, 4.24], [7.2, 9.55, 11.58], [10.54, 1.79, 12.75], [5.51, 2.73, 5.6]], "Se": [[0.26, 1.46, 0.78], [11.68, 5.22, 9.73], [5.46, 1.97, 1.35], [11.18, 1.68, 10.44], [9.34, 7.26, 11.77], [8.85, 7.24, 8.06], [11.95, 8.74, 9.92], [8.87, 0.64, 1.34], [2.23, 9.16, 10.37], [12.37, 5.02, 6.25], [2.16, 8.74, 13.93], [6.6, 1.15, 8.23], [0.35, 2.89, 8.57], [5.29, 10.64, 3.53], [3.29, 2.21, 6.77], [10.54, 4.18, 13.26], [3.5, 0.17, 9.91], [12.6, 5.07, 2.22], [5.17, 7.41, 8.99], [8.04, 3.93, 10.43], [3.73, 12.78, 6.07], [13.94, 8.26, 5.98], [0.63, 12.04, 0.04], [6.63, 14.16, 12.02], [4.36, 4.36, 3.85], [3.27, 13.7, 2.74], [8.12, 2.99, 4.1], [1.86, 5.83, 7.6], [4.78, 6.91, 12.47], [1.39, 5.54, 11.21], [6.09, 7.37, 5.1], [9.6, 3.15, 7.4], [2.42, 5.01, 0.71], [8.85, 9.92, 4.18], [0.28, 0.61, 11.53], [0.89, 3.74, 4.62], [9.5, 6.24, 4.34], [8.44, 11.48, 10.69], [1.12, 10.88, 4.07], [11.16, 12.67, 4.2], [3.19, 8.93, 6.65], [6.23, 4.65, 7.07], [0.42, 0.26, 4.79], [0.76, 11.34, 7.98], [3.44, 13.84, 13.58], [12.44, 8.66, 13.61], [11.78, 12.43, 11.94], [5.02, 10.7, 12.27], [8.86, 7.46, 1.04], [4.86, 7.48, 1.94], [6.91, 13.84, 4.12], [5.06, 11.27, 8.87], [11.63, 2.04, 4.3]], "Si": [[3.49, 6.94, 0.16], [12.87, 13.31, 5.7], [3.93, 9.28, 8.89], [0.32, 4.34, 6.77], [1.18, 14.09, 13.45], [2.06, 12.93, 4.51], [10.37, 7.08, 9.75], [9.74, 8.1, 3.03], [7.5, 3.26, 8.25], [1.98, 4.36, 9.36], [4.48, 0.76, 11.88], [10.93, 8.94, 11.95], [9.98, 11.04, 12.27], [10.15, 3.53, 9.57], [4.43, 1.84, 8.65], [12.84, 4.01, 4.22], [1.17, 10.02, 6.17], [7.19, 1.47, 2.71], [12.81, 11.54, 7.17], [11.09, 10.34, 4.46], [3.65, 8.93, 12.2], [4.87, 12.82, 4.09]]}}, "density": {"method": "The volume that VASP's r²SCAN+rVV10 gave after the learned potential's quench.", "known_error": "It was about 4% under the measured density in 32 chalcogenide glasses and films.", "g_per_cm3": 3.94}, "thermal_conductivity": {"method": "Calculated by the harmonic theory of Allen and Feldman, in r²SCAN+rVV10 without spin, by our plane-wave PAW DFT code. That relaxed the cell's atoms again at its volume, to 0.003 eV/Å, and found its force constants by perturbation theory, at 300 eV and Γ. They were interpolated to 4×4×4 wavevectors, with the long-ranged forces of the Born charges. A mode's diffusivity sums its couplings to the others by the heat flux, and we gave that sum's delta function a Gaussian's standard deviation of 0.48 meV, which is four spacings of the lower half of the modes. The modes have Bose–Einstein statistics, and the structure is frozen at every temperature. Anharmonicity, the long free paths of sound waves, any electrons' heat and a film's interfaces are left out.", "known_error": "It usually reads low, and it failed its check on changes. For about 35 chalcogenide glasses and films at room temperature, it gave a median of about 0.75 of the measured value, and 0.6 to 1.15 for eight in ten. Most bulk selenides read about 0.7, as did Ge₂Sb₂Te₅, the best-measured film, while one laboratory's films and two Te-rich glasses mostly read high. It followed the changes among bulk Ge–Ga–Se glasses, but among like tellurides it did worse than assuming none. Other temperatures are unchecked, and many such glasses soften or crystallise below 600 K.", "at_300_k_w_per_m_k": 0.166, "along_x_y_and_z_at_300_k_w_per_m_k": [0.163, 0.148, 0.186], "by_temperature_w_per_m_k": {"100 K": 0.144, "150 K": 0.155, "200 K": 0.161, "250 K": 0.164, "300 K": 0.166, "400 K": 0.168, "500 K": 0.169, "600 K": 0.17}}, "dielectric_response": {"method": "Perturbation theory in r²SCAN+rVV10 by our DFT code, on one shifted k-point, with the ions' part from the harmonic modes at Γ. One soft mode can dominate that part in a cell.", "known_error": "These weren't checked against measurements, and defect levels in a quenched cell's gap can inflate them. In 99 chalcogenide cells the electronic constant was a median 6% above that of a method in VASP, and the static one 9%. In this cell, the program warned that the k-points may be too few for this response.", "electronic_dielectric_constant": 7.38, "static_dielectric_constant": 10.7, "mean_born_charges_e": {"As": -0.49, "Ge": 1.63, "Se": -1.41, "Si": 2.15}}, "run_times": ["r²SCAN+rVV10 relaxation, perturbation theory with a field and Allen–Feldman sums in our DFT code (102 atoms): 918 s on 16 vCPUs (AMD EPYC)."]}